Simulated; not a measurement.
{"formula": "CaMgSc4S8", "space_group": "R3m", "property": "spin–orbit splittings at the band edges", "method": {"name": "r²SCAN with spin–orbit coupling", "program": "dft", "known_error": "In our tests on 11 semiconductors with no atom heavier than tellurium, r²SCAN's split-off energies were typically 5% under the measured ones (in Carrier and Wei, arXiv:cond-mat/0403409), while its gaps are usually too narrow, and its spin splittings have had only one test against measurement (Sakano et al., arXiv:1205.3005)."}, "notes": ["The bands, and so the gap, were made self-consistent with spin–orbit coupling, with no atom moved.", "The remaining notes are on the crystal's structure and ground state.", "The gap in r²SCAN is typically 20 to 30% too narrow, by our tests."], "values": {"r²SCAN_gap_without_the_coupling_eV": 2.43, "r²SCAN_gap_with_the_coupling_eV": 2.41, "valence_top_at": "Γ", "conduction_bottom_at": "Γ", "valence_split_off_energy_eV": 0.072, "valence_spin_splitting_meV": 0, "valence_spin_splitting_coefficient_α_eV_Å": "under 0.05", "conduction_spin_splitting_meV": 0}, "structure": {"cell": {"a": 7.682, "c": 18.828}, "sites": [["Ca", "3a", 0, 0, 0], ["Mg", "3a", 0, 0, 0.3754], ["Sc", "3a", 0, 0, 0.7551], ["Sc", "9b", 0.1626, 0.8374, 0.2122], ["S", "3a", 0, 0, 0.1402], ["S", "3a", 0, 0, 0.6215], ["S", "9b", 0.1572, 0.8428, 0.464], ["S", "9b", 0.1854, 0.8146, 0.955]], "relaxed_in": "r²SCAN", "starting_structure": "a calculated one from the Alexandria database"}, "ground_state": {"method": "r²SCAN", "program": "dft", "energy_above_hull_meV_per_atom": 112, "magnetic_order": "none"}, "notes_on_the_results": {"notes": ["Without the coupling, the valence edge at Γ has three levels within 84 meV. With it, the second pair of levels there lies 31 meV lower than the first, and the third 123 meV lower. That fits one threefold level which the crystal field has split, with a split-off energy of 72 meV, though the levels' orbitals weren't examined.", "Without the coupling, the conduction edge isn't a threefold level that lies clear of the other bands, so it gets no split-off energy.", "Spins at the valence edge: the band's two branches lie within 1 meV of each other. Near Γ they have no splitting that is linear in k, or one with a coefficient under 0.05 eV Å.", "Spins at the conduction edge: the band's two branches lie within 1 meV of each other. At Γ the level is fourfold, or nearly, so no one linear coefficient describes it."]}, "run_times": {"this_property": ["r²SCAN+SOC single point with band energies (14 atoms, 3×3×3 k-mesh, with a search for the band edges over many further k-points): 28 s on 16 vCPUs (AMD EPYC)."]}}